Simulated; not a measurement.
{"material": "ZrO2 with Lu on 12.5% of the cation sites and Ta on 12.5% of the cation sites, stress-free", "series": ["Fluorite oxides with 4 Lu on cation sites and 4 Ta on cation sites, in a cell of 32 formula units, stress-free: the host changes", "ZrO2 with 4 X on cation sites and 4 Ta on cation sites, in a cell of 32 formula units, stress-free: the element X changes", "ZrO2 with n Lu on cation sites and n Ta on cation sites, in a cell of 32 formula units, stress-free: the number n changes"], "method": "Plane-wave PAW DFT in our DFT code, with static nuclei, in a neutral periodic cell of 32 formula units, Zr24Lu4Ta4O64. Structures were searched with the learned potential PET-MAD, which also proposed the steps, and relaxed on r²SCAN+rVV10's forces at the k-point (¼, ¼, ¼). Values in r²SCAN, PBEsol and LDA are each relaxed again in that functional, on its own lattice, and HSE06's are single points on the r²SCAN+rVV10 structures. Energies, gaps and charges are taken on four k-points that include Γ, after a search for lower electronic states, which also tries spin in the main method, and in the others if the gap is narrow. A gap is between the last filled and the first empty level there, a defect's included. The smooth cutoff is centred at 570 eV, or 510 eV in HSE06. The cell's edges are free and its angles held. The polar phase's long axis is a, its polar and spacer layers alternate along b, and its polar axis is c. Space groups are those of the pure oxides. The starting state was tested for a plateau by relaxing its atoms further, towards 0.001 eV/Å, and then its cell if they moved, and any fall of over 0.5 meV per formula unit was kept. The reversed states and any minimum on a route weren't tested so. The cations are in one fixed quasi-random arrangement. Coordinations are Hoppe's effective ones, with their weighted bond lengths. The dopants' and vacancies' sites aren't searched again in the reversed state, so it can differ in energy. Uniform reversal is a climbing elastic band on which the rows of anions along c are held in step, as is the ions' net shift along a and b. The atoms are otherwise free. A barrier is its top over the starting state. That top wasn't tested for a second unstable direction, so a lower way may lie beside it. The polarisation is half the charge that a reversal moves along c, by Berry phases. Those phases, and the images' and the reversed state's energies, are at (¼, ¼, ¼). The steepest slope is the field along c at which the band's own path would run downhill throughout. Nothing is relaxed in a field, so it only estimates the intrinsic coercive field. Real films switch by nuclei and moving walls, at lower fields. The free path holds no atoms, and its barrier depends on the cell's size. It was searched with PET-MAD, on which its way between the saddles rests. The other methods have only the saddle that is highest in the main one.", "known_errors": ["The checks against measurements give mean differences, for r²SCAN+rVV10 unless another method is named. Our marks were set beforehand. A value's is in brackets, and changes between compositions or stresses have to be within 50% of their size, with 80% going the right way.", "The polarisation by the tetragonal route, against spontaneous ones inferred from Y-doped HfO2 films: 12% off on 3 values (mark 20%). This met our marks.", "That polarisation, against √3 times the remanent one of (111) HfO2 films with Ce, Y or Zr: 2.1 times as large on 5 values (mark 20%); the changes are 46% off; 2 of 2 go the right way. This missed our marks. A remanent value counts only the part of a film that is polar and switches.", "The steepest slope of a uniform reversal's energy against its polarisation, on the route where it's least, against the coercive fields along c of (111) HfO2 films with Ce, Y or Zr: 7.7 times as large on 5 values (mark 50%). This missed our marks. Films switch by nuclei and moving walls.", "Barriers have no measured values. Other dopants weren't checked, nor the effects of vacancies or strain.", "VASP's r²SCAN+rVV10 differs by 4% on 22 barriers (of 74 meV per formula unit on average).", "In undoped crystals, on 24 barriers (of 106 meV per formula unit on average), the differences from the RPA are 5% for r²SCAN+rVV10, 7% for r²SCAN, 5% for PBEsol, 9% for LDA and 12% for HSE06.", "The free path is searched twice, the second time harder, and the lower sound one is kept. ", "Our DFT code warns that the Berry phases' mesh is coarse, but 2×2×4 k-points changed 15 polarisations by 0.3% at most.", "Another quasi-random arrangement of the dopants changed 48 uniform barriers by 11% on average, and 37 meV per formula unit at most."], "starting_state": {"r²SCAN+rVV10": {"a_b_c_A": [5.266, 5.058, 5.084], "volume_per_cation_site_A3": 33.85, "by_element": {"Lu": {"coordination": 6.7, "bond_A": 2.227, "bader_charge_e": 2.22}, "Zr": {"coordination": 6.7, "bond_A": 2.145, "bader_charge_e": 2.69}, "Ta": {"coordination": 6.5, "bond_A": 2.04, "bader_charge_e": 3.03}, "O": {"coordination": 3.3, "bond_A": 2.134, "bader_charge_e": -1.34}}, "mean_anion_shifts_from_fluorite_A": {"tetragonal_along_a": 0.357, "polar_along_c": 0.287, "antipolar_along_c": 0.281}}, "gap_eV": {"r²SCAN+rVV10": 4.0, "HSE06": 5.17}}, "uniform_reversal": {"by the tetragonal structure": {"motion": "The threefold oxygens go back through their fluorite sites, and the same layers end polar.", "barrier_meV_per_formula_unit": {"r²SCAN+rVV10": 40.1, "r²SCAN": 37.0, "PBEsol": 40.5, "LDA": 40.1, "HSE06": 36.8}, "polarisation_uC_per_cm2": {"r²SCAN+rVV10": 53.4, "r²SCAN": 51.1, "PBEsol": 54.1, "LDA": 56.5}, "steepest_slope_as_a_field_there_and_back_MV_per_cm": {"r²SCAN+rVV10": [10.2, 10.7], "r²SCAN": [9.2, 9.8], "PBEsol": [11.1, 11.3], "LDA": [10.9, 11.1]}, "reversed_state's_energy_meV_per_formula_unit": {"r²SCAN+rVV10": -0.8, "r²SCAN": -1.0, "PBEsol": -0.8, "LDA": -0.6}, "r²SCAN+rVV10": {"band": "It began as a straight one by the undistorted tetragonal structure, since a band by way of the relaxed tetragonal minimum was higher.", "anions'_mean_travel_against_the_cations_A": 0.572, "effective_charge_of_an_anion_over_that_travel_e": -1.97, "images": {"charge_switched_uC_per_cm2": [0.0, 7.2, 14.2, 21.7, 30.3, 41.2, 55.1, 67.2, 78.0, 85.7, 92.8, 99.7, 106.9], "energy_meV_per_formula_unit": [0.0, 6.6, 20.8, 34.6, 40.2, 34.1, 25.8, 33.1, 39.6, 34.4, 20.4, 5.8, -0.8], "largest_force_left_eV_per_A": 0.04}}, "top": {"r²SCAN+rVV10": {"a_b_c_A": [5.251, 5.095, 5.088], "volume_per_cation_site_A3": 34.03, "by_element": {"Lu": {"coordination": 6.9, "bond_A": 2.245, "bader_charge_e": 2.23}, "Zr": {"coordination": 6.4, "bond_A": 2.138, "bader_charge_e": 2.69}, "Ta": {"coordination": 5.2, "bond_A": 1.981, "bader_charge_e": 3.02}, "O": {"coordination": 3.1, "bond_A": 2.122, "bader_charge_e": -1.34}}, "mean_anion_shifts_from_fluorite_A": {"tetragonal_along_a": 0.304, "polar_along_c": 0.116, "antipolar_along_c": 0.091}}, "gap_eV": {"r²SCAN+rVV10": 4.1, "HSE06": 5.31}}}, "with the layers changing roles": {"motion": "The spacer layers turn polar as the polar ones turn into spacers. Halfway is the Pbcn structure, or the tetragonal one where the antipolar shift vanishes.", "barrier_meV_per_formula_unit": {"r²SCAN+rVV10": 83.4, "r²SCAN": 53.7, "PBEsol": 83.4, "HSE06": 37.0}, "HSE06_along_the_band": {"about": "The r²SCAN+rVV10 top is image 4, where the start is 0. HSE06 was run on each inner image whose r²SCAN+rVV10 energy over the start is positive and exceeds 80% of HSE06's at that top, and its highest counts as its top. Its own path wasn't relaxed.", "energy_by_image_meV_per_formula_unit": {"2": 22.4, "3": 37.0, "4": 29.2, "5": 19.5, "6": 10.9, "7": 18.6, "8": 28.0, "9": 36.6, "10": 21.3}}, "another_way": "In r²SCAN+rVV10 this band keeps an antipolar shift halfway, as the Pbcn structure does. A second band to the same state, begun by the tetragonal structure, has a barrier of 39.6 meV per formula unit. So this route's other values aren't for the lowest way to that state.", "polarisation_uC_per_cm2": {"r²SCAN+rVV10": 53.3, "r²SCAN": 51.0, "PBEsol": 54.1, "LDA": 56.5}, "steepest_slope_as_a_field_there_and_back_MV_per_cm": {"r²SCAN+rVV10": [13.1, 13.7], "r²SCAN": [9.8, 10.5], "PBEsol": [12.8, 13.6]}, "reversed_state's_energy_meV_per_formula_unit": {"r²SCAN+rVV10": -4.5, "r²SCAN": -4.6, "PBEsol": -4.2, "LDA": -3.9}, "no_field": "In LDA the band takes another way, or is too irregular for one.", "antipolar_shift_near_halfway_A": {"r²SCAN+rVV10": 0.38, "r²SCAN": 0.39, "PBEsol": 0.38, "LDA": 0.02}, "r²SCAN+rVV10": {"anions'_mean_travel_against_the_cations_A": 0.573, "effective_charge_of_an_anion_over_that_travel_e": -1.96, "images": {"charge_switched_uC_per_cm2": [0.0, 10.4, 22.5, 35.2, 47.8, 49.6, 53.0, 55.8, 58.1, 70.4, 83.2, 95.8, 106.6], "energy_meV_per_formula_unit": [0.0, 12.0, 41.4, 72.5, 83.5, 82.4, 81.3, 82.2, 83.1, 72.9, 41.2, 8.1, -4.5], "largest_force_left_eV_per_A": 0.04}}, "top": {"r²SCAN+rVV10": {"a_b_c_A": [5.589, 5.028, 5.171], "volume_per_cation_site_A3": 36.33, "by_element": {"Lu": {"coordination": 5.8, "bond_A": 2.191, "bader_charge_e": 2.23}, "Zr": {"coordination": 5.7, "bond_A": 2.095, "bader_charge_e": 2.7}, "Ta": {"coordination": 5.5, "bond_A": 1.979, "bader_charge_e": 3.04}, "O": {"coordination": 2.8, "bond_A": 2.083, "bader_charge_e": -1.34}}, "mean_anion_shifts_from_fluorite_A": {"tetragonal_along_a": 0.506, "polar_along_c": 0.032, "antipolar_along_c": 0.319}}, "gap_eV": {"r²SCAN+rVV10": 4.51, "HSE06": 5.73}}}, "across the cation planes": {"motion": "The threefold oxygens go on through a plane of cations, by the Pbcm structure. That moves charge the opposite way to the other two routes.", "barrier_meV_per_formula_unit": {"r²SCAN+rVV10": 130.5, "r²SCAN": 142.1, "PBEsol": 134.4, "LDA": 132.8, "HSE06": 160.9}, "polarisation_uC_per_cm2": {"r²SCAN+rVV10": 66.7, "r²SCAN": 68.3, "PBEsol": 66.5, "LDA": 66.1}, "steepest_slope_as_a_field_there_and_back_MV_per_cm": {"r²SCAN+rVV10": [14.7, 15.2], "r²SCAN": [15.7, 16.1], "PBEsol": [15.5, 16.3], "LDA": [15.6, 16.7]}, "reversed_state's_energy_meV_per_formula_unit": {"r²SCAN+rVV10": -0.4, "r²SCAN": -0.4, "PBEsol": -0.4, "LDA": -0.5}, "r²SCAN+rVV10": {"anions'_mean_travel_against_the_cations_A": 0.697, "effective_charge_of_an_anion_over_that_travel_e": -2.02, "images": {"charge_switched_uC_per_cm2": [0.0, 8.6, 19.0, 32.4, 48.3, 65.9, 84.4, 100.4, 113.8, 124.8, 133.4], "energy_meV_per_formula_unit": [0.0, 8.6, 34.8, 76.3, 115.9, 130.3, 116.0, 78.9, 36.2, 8.0, -0.4], "largest_force_left_eV_per_A": 0.04}}, "top": {"r²SCAN+rVV10": {"a_b_c_A": [5.285, 5.003, 5.007], "volume_per_cation_site_A3": 33.1, "by_element": {"Lu": {"coordination": 6.5, "bond_A": 2.233, "bader_charge_e": 2.21}, "Zr": {"coordination": 6.2, "bond_A": 2.13, "bader_charge_e": 2.68}, "Ta": {"coordination": 6.0, "bond_A": 2.013, "bader_charge_e": 3.01}, "O": {"coordination": 3.0, "bond_A": 2.107, "bader_charge_e": -1.33}}, "mean_anion_shifts_from_fluorite_A": {"tetragonal_along_a": 0.368, "polar_along_c": 0.621, "antipolar_along_c": 0.62}}, "gap_eV": {"r²SCAN+rVV10": 3.96, "HSE06": 5.07}}}}, "easiest_uniform_route": {"r²SCAN+rVV10": "with the layers changing roles or by the tetragonal structure (within 2 meV)", "note": "r²SCAN+rVV10 counts the second band with the layers changing roles. The other methods have only the first bands."}, "lowest_free_path_found": {"search": "PET-MAD relaxed 14 paths, towards 3 reversed states. The one that was kept, by its r²SCAN+rVV10 top, began as the route by the tetragonal structure, taken as a moving front. It has 2 high summits in PET-MAD, of which r²SCAN+rVV10 refined 1. No path began from the second, lower band with the layers changing roles, which might have led to a lower one.", "barrier_meV_per_formula_unit": {"r²SCAN+rVV10": 29.3, "r²SCAN": 26.1, "PBEsol": 30.4, "LDA": 30.0, "HSE06": 24.2}, "r²SCAN+rVV10": {"barrier_eV_per_cell": 0.94, "barrier_over_the_lowest_uniform_one": 0.74, "rows_of_oxygen_at_the_top": {"under a fifth of the way": 3, "on their way": 5, "over four fifths of the way": 0}}, "top": {"r²SCAN+rVV10": {"a_b_c_A": [5.251, 5.091, 5.101], "volume_per_cation_site_A3": 34.09, "by_element": {"Lu": {"coordination": 7.0, "bond_A": 2.252, "bader_charge_e": 2.23}, "Zr": {"coordination": 6.4, "bond_A": 2.139, "bader_charge_e": 2.69}, "Ta": {"coordination": 5.5, "bond_A": 1.987, "bader_charge_e": 3.02}, "O": {"coordination": 3.1, "bond_A": 2.123, "bader_charge_e": -1.34}}, "mean_anion_shifts_from_fluorite_A": {"tetragonal_along_a": 0.312, "polar_along_c": 0.113, "antipolar_along_c": 0.089}}, "gap_eV": {"r²SCAN+rVV10": 4.13, "HSE06": 5.31}}}, "changes": {"from": "ZrO2, stress-free", "the barrier to uniform reversal by the tetragonal structure, in meV per formula unit": {"r²SCAN+rVV10": -2.1, "r²SCAN": -3.8, "PBEsol": -1.0, "LDA": 1.1, "HSE06": -4.3, "methods_agree_on_the_sign": "too close to tell"}, "the barrier to uniform reversal with the layers changing roles, in meV per formula unit": {"r²SCAN+rVV10": -25.7, "r²SCAN": -25.5, "PBEsol": -24.6, "HSE06": -22.5, "methods_agree_on_the_sign": "yes among these, but there is no value in LDA", "note": "The other case's record lists a doubt on this."}, "the barrier to uniform reversal across the cation planes, in meV per formula unit": {"r²SCAN+rVV10": 1.4, "r²SCAN": -0.3, "PBEsol": -0.4, "LDA": 2.1, "HSE06": -2.9, "methods_agree_on_the_sign": "no"}, "the barrier on the lowest free path found, in meV per formula unit": {"r²SCAN+rVV10": -12.9, "r²SCAN": -14.7, "PBEsol": -11.2, "LDA": -8.3, "HSE06": -16.7, "methods_agree_on_the_sign": "yes", "note": "The two paths differ in kind, as only one has its rows in step at its top."}, "the polarisation that reverses by the tetragonal structure, in μC/cm²": {"r²SCAN+rVV10": -0.3, "r²SCAN": -0.6, "PBEsol": -0.4, "LDA": 0.1, "methods_agree_on_the_sign": "too close to tell"}, "the polarisation that reverses across the cation planes, in μC/cm²": {"r²SCAN+rVV10": 0.2, "r²SCAN": 0.5, "PBEsol": 0.3, "LDA": 0.0, "methods_agree_on_the_sign": "too close to tell"}}, "r²SCAN+rVV10_structure_at_the_top_by_the_tetragonal_structure": {"cell_A": [[10.502, 0.0, 0.0], [0.0, 10.19, 0.0], [0.0, 0.0, 10.175]], "fractional_positions": {"Lu": "0.0025 0.0026 0.0181; 0.4973 0.2480 0.2622; 0.5092 0.4948 0.5141; 0.7553 0.7582 0.0131", "Zr": "0.0094 0.0023 0.5119; 0.9981 0.2472 0.2650; 0.0014 0.2451 0.7649; 0.0010 0.5035 0.0126; 0.0065 0.4993 0.5123; 0.9974 0.7506 0.2606; 0.9903 0.7495 0.7634; 0.2464 0.0059 0.2565; 0.2416 0.0009 0.7621; 0.2582 0.2418 0.0069; 0.2641 0.2437 0.5080; 0.2423 0.5011 0.7627; 0.2543 0.7537 0.0165; 0.2552 0.7441 0.5082; 0.5077 0.0079 0.0128; 0.5118 0.0006 0.5073; 0.4930 0.2435 0.7580; 0.5043 0.5080 0.0093; 0.4994 0.7481 0.2605; 0.7441 0.0083 0.2579; 0.7520 0.9996 0.7691; 0.7551 0.2517 0.0104; 0.7588 0.2391 0.5124; 0.7576 0.7422 0.5083", "Ta": "0.2399 0.5012 0.2602; 0.4813 0.7491 0.7622; 0.7359 0.5061 0.2566; 0.7497 0.5001 0.7561", "O": "0.1438 0.1368 0.1417; 0.1100 0.1329 0.3887; 0.1485 0.1273 0.6367; 0.1134 0.1372 0.8873; 0.0831 0.3957 0.1633; 0.1647 0.3890 0.3964; 0.0931 0.3827 0.6516; 0.1602 0.3900 0.9082; 0.1541 0.6246 0.1423; 0.1010 0.6279 0.3863; 0.1484 0.6279 0.6368; 0.0947 0.6345 0.8927; 0.1080 0.8756 0.1575; 0.1646 0.8891 0.4092; 0.0850 0.8877 0.6598; 0.1598 0.8856 0.9056; 0.3876 0.1237 0.1336; 0.3594 0.1009 0.3935; 0.3986 0.1131 0.6379; 0.3585 0.1139 0.8869; 0.3290 0.3778 0.1561; 0.4049 0.3502 0.4137; 0.3410 0.3612 0.6610; 0.4143 0.3612 0.9091; 0.3981 0.6232 0.1394; 0.3434 0.6061 0.3829; 0.4009 0.6228 0.6466; 0.3450 0.6202 0.8906; 0.3527 0.8726 0.1485; 0.4160 0.8481 0.4119; 0.3322 0.8552 0.6601; 0.4092 0.8613 0.8976; 0.6437 0.1287 0.1328; 0.6143 0.1314 0.3924; 0.6486 0.1141 0.6372; 0.6057 0.1520 0.8935; 0.5928 0.3948 0.1503; 0.6721 0.3871 0.3941; 0.6051 0.3716 0.6593; 0.6701 0.4110 0.9048; 0.6472 0.6274 0.1418; 0.6076 0.6333 0.3851; 0.6578 0.6167 0.6433; 0.5873 0.6496 0.8838; 0.5977 0.8844 0.1545; 0.6654 0.8875 0.4063; 0.5792 0.8631 0.6554; 0.6512 0.9068 0.9061; 0.8869 0.1398 0.1412; 0.8601 0.1045 0.3930; 0.9001 0.1258 0.6375; 0.8541 0.1245 0.8871; 0.8350 0.3834 0.1576; 0.9183 0.3462 0.4182; 0.8428 0.3729 0.6580; 0.9130 0.3598 0.9084; 0.8975 0.6258 0.1405; 0.8470 0.5979 0.3865; 0.8987 0.6177 0.6374; 0.8446 0.6081 0.8809; 0.8566 0.8794 0.1614; 0.9187 0.8432 0.4185; 0.8327 0.8630 0.6522; 0.9003 0.8664 0.8940"}}, "notes_on_the_results": {"doubts": ["In LDA the band with the layers changing roles settled on another way than in r²SCAN+rVV10, so its top (39.5 meV per formula unit) isn't counted as this route's barrier."]}, "run_times": ["tighter r²SCAN+rVV10 relaxations of the phases in our DFT code, 12 runs (96 atoms): 53 to 550 s each on 8 vCPUs (AMD EPYC, Intel Xeon).", "one route's r²SCAN+rVV10 relaxations and elastic bands in our DFT code, with starts and steps from PET-MAD, 5 runs (96 atoms): 620 to 1,894 s each on 8 vCPUs (AMD EPYC, Intel Xeon).", "a search for paths with PET-MAD, and its r²SCAN+rVV10 saddles in our DFT code, 2 runs (96 atoms): 969 to 1,284 s each on 16 vCPUs (AMD EPYC).", "r²SCAN+rVV10 single points in our DFT code, with a search for lower electronic states and Bader charges (96 atoms): 838 s on 16 vCPUs (AMD EPYC).", "the phases, bands and saddle relaxed again in r²SCAN, in our DFT code, with steps from PET-MAD (96 atoms): 1,480 s on 8 vCPUs (AMD EPYC).", "tighter r²SCAN relaxations of the phases in our DFT code (96 atoms): 633 s on 8 vCPUs (Intel Xeon).", "r²SCAN single points in our DFT code, with a search for lower electronic states (96 atoms): 304 s on 16 vCPUs (AMD EPYC).", "the phases, bands and saddle relaxed again in PBEsol, in our DFT code, with steps from PET-MAD (96 atoms): 2,031 s on 8 vCPUs (AMD EPYC).", "tighter PBEsol relaxations of the phases in our DFT code (96 atoms): 316 s on 8 vCPUs (Intel Xeon).", "PBEsol single points in our DFT code, with a search for lower electronic states (96 atoms): 72 s on 16 vCPUs (Intel Xeon).", "the phases, bands and saddle relaxed again in LDA, in our DFT code, with steps from PET-MAD (96 atoms): 3,180 s on 8 vCPUs (AMD EPYC).", "tighter LDA relaxations of the phases in our DFT code (96 atoms): 190 s on 8 vCPUs (AMD EPYC).", "LDA single points in our DFT code, with a search for lower electronic states (96 atoms): 125 s on 16 vCPUs (Intel Xeon).", "HSE06 single points in our DFT code, with a search for lower electronic states (96 atoms): 2,741 s on 16 vCPUs (Intel Xeon).", "r²SCAN+rVV10 single points in our DFT code, with a search for lower electronic states and Berry phases (96 atoms): 862 s on 16 vCPUs (AMD EPYC).", "r²SCAN single points in our DFT code, with a search for lower electronic states and Berry phases (96 atoms): 1,817 s on 16 vCPUs (AMD EPYC 9755).", "PBEsol single points in our DFT code, with a search for lower electronic states and Berry phases (96 atoms): 627 s on 16 vCPUs (Intel Xeon).", "LDA single points in our DFT code, with a search for lower electronic states and Berry phases (96 atoms): 462 s on 16 vCPUs (AMD EPYC 9755).", "r²SCAN+rVV10 single points in our DFT code, with a search for lower electronic states, 3 runs (96 atoms): 96 to 193 s each on 16 vCPUs (AMD EPYC, Intel Xeon 6975P-C).", "HSE06 single points in our DFT code, with a search for lower electronic states (96 atoms): 72 s on one H100."]}